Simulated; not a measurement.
{"formula": "Ta9O21(PO4)", "space_group": "I-4", "property": "second-order optical susceptibility", "method": {"name": "r²SCAN perturbation theory to third order, for the electrons at low frequency with the ions held", "program": "The DFT code, with our own scripts for the figures over directions", "known_error": "In our tests on 17 crystals with gaps over 1.5 eV in r²SCAN, a main entry was typically 15% from the one measured with infrared light and at worst 3 times it, in NaNO₂, and small entries were far rougher."}, "notes": ["The response has local fields but no excitons, and keeps r²SCAN's own gap, which is about 3.4 eV on its k-mesh, though a mesh can miss the band edges.", "d is half of χ⁽²⁾, in Voigt's notation with x, y and z along a, b and c. Symmetry, and Kleinman's at low frequency, gives the entries that aren't listed, and all change sign in the inverted crystal.", "A powder's d is Kurtz and Perry's root mean square over orientations, which ignores phase matching. The largest d is a size, without its sign.", "Miller's ratio is the powder's d over the cube of the mean linear susceptibility.", "The values leave out spin–orbit coupling.", "The remaining notes are on the crystal's structure and ground state.", "In a wide-gap oxide of Ti, V, Nb, Ta, Mo or W, the gap in r²SCAN is typically 0 to 15% below the measured edge of absorption, by our tests."], "caution": "Some of these results are doubtful; see the notes after them.", "structure": {"cell": {"a": 15.613, "c": 3.832}, "sites": [["Ta", "2a", 0, 0, 0], ["Ta", "8g", 0.1067, 0.2198, 0.9915], ["Ta", "8g", 0.1151, 0.6724, 0.0025], ["P", "2c", 0, 0.5, 0.25], ["O", "2b", 0, 0, 0.5], ["O", "8g", 0.0097, 0.7211, 0.9921], ["O", "8g", 0.0525, 0.4359, 0.468], ["O", "8g", 0.054, 0.1154, 0.9969], ["O", "8g", 0.1135, 0.2531, 0.4904], ["O", "8g", 0.1446, 0.6556, 0.5109], ["O", "8g", 0.1757, 0.78, 0.0175]], "relaxed_in": "r²SCAN", "starting_structure": "a calculated one from the Materials Project"}, "values": {"powder_d_pm_per_V": 0.45, "largest_d_with_pump_and_harmonic_polarised_alike_pm_per_V": 0.62, "light_polarised_for_that_d": "at θ = 55° from z and φ = −16° from x", "d_pm_per_V": {"d31": -0.45, "d14": 0.29}, "refractive_indices_for_light_polarised": {"across c": 2.123, "along c": 2.091}, "miller_ratio_pm_per_V": 0.011}, "ground_state": {"method": "r²SCAN", "program": "dft", "energy_above_hull_meV_per_atom": 0, "magnetic_order": "none"}, "notes_on_the_results": {"notes": ["A polar vibration, at 15 cm⁻¹, is too near zero to tell whether the crystal would distort."]}, "run_times": {"this_property": ["r²SCAN DFPT Raman tensors and χ⁽²⁾ with their ground state (35 atoms, 10 k-points, 40-point k-mesh for the density and further k-points of its own for the field's response): 5.2 min on 16 vCPUs (Intel Xeon)."]}}